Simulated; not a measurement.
{"formula": "Ba2ThPuS6", "space_group": "P2_1/c", "property": "Bader charges", "method": {"name": "r²SCAN+rVV10, with Bader's analysis of the density", "program": "our DFT code", "known_error": "In our tests on over 100 crystals, our DFT code's and VASP's mean charges of an element differed by 0.01 e in the median, and by about 0.3 e at most, in perchlorates, where our DFT code's match a calculation with all the electrons."}, "notes": ["A Bader charge is not an oxidation state: in a salt it's usually smaller, and in an alloy it also counts how the atoms share the space.", "Our own script averages the atoms' charges, and gives any maximum of the density on a bond between two like atoms of a non-metal or metalloid to those atoms.", "The values leave out spin–orbit coupling.", "The remaining notes are on the crystal's structure and ground state.", "A partly filled 5f shell has several states in r²SCAN, and a calculation can end in one that is up to 0.1 eV per atom above the lowest, with another gap and another ranking of the magnetic orders.", "r²SCAN puts the filled 5f levels of plutonium too high and the empty ones too low, so the real gap may be much wider than r²SCAN's.", "r²SCAN+rVV10 can choose the wrong magnetic order, or give one to a crystal that really has none."], "caution": "The crystal's structure or ground state is in some doubt; see the notes after the results.", "structure": {"cell": {"a": 7.207, "b": 7.599, "c": 12.652, "beta": 124.46}, "sites": [["Ba", "4e", 0.2702, 0.0658, 0.7508], ["Th", "2a", 0, 0, 0], ["Pu", "2d", 0.5, 0, 0.5], ["S", "4e", 0.1597, 0.0295, 0.2543], ["S", "4e", 0.2539, 0.6979, 0.0513], ["S", "4e", 0.3562, 0.203, 0.0476]], "relaxed_in": "r²SCAN+rVV10", "starting_structure": "a calculated one from the Alexandria database"}, "values": {"mean_charges_e": {"Ba": 1.52, "Th": 2.36, "Pu": 1.99, "S": -1.23}, "mean_basin_volumes_Å3": {"Ba": 27.5, "Th": 20.6, "Pu": 18.6, "S": 31.9}}, "ground_state": {"method": "r²SCAN+rVV10", "program": "our DFT code", "energy_above_hull_meV_per_atom": 34, "magnetic_order": "ferromagnetic", "kind_of_order_is_decided_in_this_method": false}, "notes_on_the_results": {"notes": ["The remaining notes are on the crystal's structure and ground state.", "The ground state's moments on plutonium are the spins alone, without the orbital moments that spin–orbit coupling brings. The real moments on plutonium, and their order, may be quite different, or they may vanish.", "The magnetic order is undecided, since the lowest states are too close to rank with confidence. The spins lie 7.2 Å or more apart and hardly couple, so they would be paramagnetic at all but the lowest temperatures.", "The gap depends on the order: in r²SCAN+rVV10 and on the same k-points, another state, with opposed spins and no net moment, has a gap that is 0.06 eV wider."]}, "run_times": {"this_property": ["Our DFT code, r²SCAN+rVV10 single point with Bader charges (20 atoms, 72 k-points, spin-polarised): 2.5 min on 16 vCPUs (Intel Xeon)."]}}